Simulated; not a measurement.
{"title": "Hydrogen abstraction by a radical, on α-cristobalite SiO₂(101) with 4.9 single silanols per nm²: first SiH(NMe₂)₃ binds at O–H and loses NMe₂ as HNMe₂; and in this step the radical OH takes a hydrogen from the grafted group's central atom", "sort": "hydrogen abstraction by a radical", "process": "Steps of this sort occur in a plasma's half-cycle of atomic layer deposition. These molecules and this surface are one of many combinations that were calculated for comparison, and need not be a working process.", "equation": "O–SiH(NMe₂)₂* + OH → O–Si(NMe₂)₂* + H₂O", "notation": "A star marks what is bound to the surface. The atoms before a grafted atom count the surface's hydrogens that its ligands have taken, and it may be bonded to more. NMe₂ is dimethylamido.", "surface": "α-cristobalite SiO₂(101) with 4.9 single silanols per nm², carrying the product of O–H* + SiH(NMe₂)₃ → O–SiH(NMe₂)₂* + HNMe₂. Its Si atom is bonded to one O of the face's own", "molecules": ["SiH(NMe₂)₃, tris(dimethylamino)silane (3DMAS)", "OH, hydroxyl radical"], "series": [{"series": "on α-cristobalite SiO₂(101) with 4.9 single silanols per nm²: first SiH(NMe₂)₃ binds at O–H and loses NMe₂ as HNMe₂; and in this step the radical R takes a hydrogen from the grafted group's central atom", "what_changes": "the radical R", "here": "OH"}], "method": {"slab": "The slab was cut from the bulk crystal, with two sheets of tetrahedra. Its lowest layers are held at the bulk's places, and their cut bonds are capped with H. Its top was annealed with the learned potential PET-MAD-S 1.6, and r²SCAN+rVV10 then chose among several forms. The cell has r²SCAN+rVV10's own lattice constants. For this record DFT relaxed all but the 40 held atoms of the slab's 131 (Si₃₃C₄H₂₈N₂O₆₄), in a periodic cell of 12.86 by 12.86 Å at 99° (1.63 nm²) that is 25 Å high. Any DFT that went into making the slab beforehand, as for its lattice constants, was done in our DFT code, another plane-wave PAW code.", "dft": "Plane-wave PAW DFT in VASP 6.6.1, with a cutoff of 500 eV, the Γ point alone, Gaussian smearing of 0.01 eV and a dipole correction. Each gas is one molecule in a box, at the same cutoff. The PAW datasets are VASP's C_GW_new, H_GW, N_GW_new, O_GW_new and Si, whose projectors are applied in real space on slabs. Structures were converged on r²SCAN+rVV10's own forces, to 0.03 eV/Å unless a doubt says otherwise, by our optimiser, in which a learned potential only chooses the next point. Each energy is then a single point from a fresh start, with its total moment held at a whole number. Where a closed shell on a slab had orbitals that polarise easily, or a narrow gap, a start with opposed moments was tried too, and a triplet if that won, if the gap was narrow or, in r²SCAN+rVV10, if one atom had filled and empty levels close together. A molecule with a small gap was tried at other total moments. Other methods began from r²SCAN+rVV10's moments, and on a slab kept an open shell's total. The lowest state is given, and that search can miss a lower one. The values in HSE06-D3(BJ), rev-vdW-DF2 and RPBE are such single points on r²SCAN+rVV10's structures, and not those methods' own minima or saddles. RPBE has no dispersion term, so can put a state that dispersion binds, as it does a large adsorbed molecule, far too high. Short launches in RPBE start each run, seed its spins, and print the charges of r²SCAN+rVV10's orbitals, which they then hold still. Their energies and forces, of which VASP can warn, aren't used.", "search": "The radical was set down by rule at the most open site, and the path was sought in DFT from there, with no wider search. Another path, or another reaction altogether, may exist.", "clusters": "A value “on a cluster” is the slab's in HSE06-D3(BJ), plus the named method's less HSE06-D3(BJ)'s on H7N2O2Si, which is cut from each structure around the reacting atoms, with H on its 5 cut bonds. A gas is its own cluster. Those runs are PySCF's, all-electron and scalar-relativistic (X2C), with density fitting and no counterpoise correction. The functionals are in x2c-TZVPPall with added diffuse functions, and the VV10 and rVV10 terms are evaluated on densities that were converged without them. CCSD(T) is on restricted Hartree–Fock orbitals in x2c-TZVPPall, with a frozen core, and without the empty natural orbitals that MP2 and HSE06 hardly fill. MP2 adds those orbitals and the step to x2c-QZVPPall with diffuse functions, without extrapolating. Whatever the cluster leaves out, such as most of a molecule's binding by dispersion, stays the hybrid's. As a test of the cut, the change from r²SCAN+rVV10 to HSE06-D3(BJ) in the reaction energy differs by 0.00 eV between cluster and slab, or 0% of that value. In six other cases, ωB97M-V's values on a cluster lay a mean 0.07 eV (6%) from its values on the whole slab in our DFT code, mostly binding more, and 0.19 eV (25%) for one adsorption.", "zero_point_terms": "They are harmonic, from the vibrations of 7 atoms at and around the reacting bonds, with all the others held. Each is for r²SCAN+rVV10's own states, and needn't suit a method whose value is between others. DFT's are from central differences of 0.03 Å, which soften the turning of an X–H, so that a free H₂'s or HF's reads up to about 200i cm⁻¹. "}, "known_errors": ["This sort of step hasn't been checked against measurements. Where 17 of our saddles' energies from the gas were set against experiments, mostly for small molecules on silicon and metals, r²SCAN+rVV10 was off by 0.38 eV on average (70% of their mean size), and too low in 16. On the same structures the error was 0.30 eV (55%) in rev-vdW-DF2, 0.28 eV (51%) in RPBE. These checks, and any counts of repeated searches, are from calculations in our DFT code, another code. On our DFT code's structures for 81 cases, VASP's barriers and energies differed from that code's by a mean 0.016 eV in r²SCAN+rVV10 (1.4% of their mean size), by 0.009 eV or less in HSE06-D3(BJ) and RPBE (under 1%), and by 0.031 eV in rev-vdW-DF2 (3%). In the 38 quickest of 64 cases that were repeated whole, r²SCAN+rVV10's values differed by a median 0.013 eV (1%). But three of those searches ended with another path or site, and had values up to fourfold, or 1.5 eV, apart.", "In our DFT code, a finer k-mesh moved barriers and reaction energies by under 0.01 eV on average (under 1%), and by 0.17 eV at most.", "Energies are electronic ones, extrapolated to no smearing, with no zero-point, thermal or entropy terms and no spin–orbit coupling. They hold for this slab and coverage, and the slab's size wasn't varied for this case."], "reacting_bonds": {"site_and_mechanism": "from a SiH bonded to two N and one O", "bonds_to_form": ["O132–H113"], "bonds_to_break": ["Si112–H113"]}, "outcome": "No barrier was found along this path. DFT followed it downhill to the reacted state. It starts 0.10 eV below the reactants apart, with the gas's nearest atom 2.2 Å from one of the surface's. The path's largest rise is from the path's end to the products apart.", "values": [{"quantity": "barrier from the path's start to its end", "definition": "No saddle was found, in r²SCAN+rVV10. The other methods didn't test that.", "eV": {"r²SCAN+rVV10": 0.0}}, {"quantity": "largest rise", "definition": "Each method's own largest rise from one state to a later one, between the reactants and the products, among the states that it calculated. In r²SCAN+rVV10 it's from the path's end to the products apart.", "eV": {"r²SCAN+rVV10": 0.25, "CCSD(T) on a cluster": 0.17, "HSE06-D3(BJ)": 0.22, "rev-vdW-DF2": 0.23, "RPBE": 0.08, "ωB97M-V on a cluster": 0.18}, "agreement": "The slab's 3 methods with dispersion span 0.03 eV, or 12% of r²SCAN+rVV10's value.", "zero_point_term_to_add_eV": {"r²SCAN+rVV10": -0.03}}, {"quantity": "reaction energy", "definition": "The energy of the products apart less that of the reactants apart. It's negative where the step releases energy. The surface after was relaxed from this path's end, and may not be in its lowest form.", "eV": {"r²SCAN+rVV10": -1.14, "CCSD(T) on a cluster": -1.01, "HSE06-D3(BJ)": -1.14, "rev-vdW-DF2": -1.34, "RPBE": -1.26, "ωB97M-V on a cluster": -0.99}, "agreement": "The slab's 3 methods with dispersion agree on the sign, and span 0.20 eV, or 18% of r²SCAN+rVV10's value. RPBE, without dispersion, has the same sign as r²SCAN+rVV10.", "zero_point_term_to_add_eV": {"r²SCAN+rVV10": 0.09}}, {"quantity": "reaction energy before anything leaves", "definition": "The energy of the path's end less that of the reactants apart.", "eV": {"r²SCAN+rVV10": -1.39, "CCSD(T) on a cluster": -1.18, "HSE06-D3(BJ)": -1.36, "rev-vdW-DF2": -1.57, "RPBE": -1.34, "ωB97M-V on a cluster": -1.16}, "agreement": "The slab's 3 methods with dispersion agree on the sign, and span 0.21 eV, or 15% of r²SCAN+rVV10's value. RPBE, without dispersion, has the same sign as r²SCAN+rVV10.", "zero_point_term_to_add_eV": {"r²SCAN+rVV10": 0.12}}, {"quantity": "desorption energy of what leaves", "definition": "The energy of the products apart less that of the path's end. It includes the surface's relaxation afterwards, and no barrier to it was searched for.", "eV": {"r²SCAN+rVV10": 0.25, "CCSD(T) on a cluster": 0.17, "HSE06-D3(BJ)": 0.22, "rev-vdW-DF2": 0.23, "RPBE": 0.08, "ωB97M-V on a cluster": 0.18}, "agreement": "The slab's 3 methods with dispersion agree on the sign, and span 0.03 eV, or 12% of r²SCAN+rVV10's value. RPBE, without dispersion, has the same sign as r²SCAN+rVV10.", "zero_point_term_to_add_eV": {"r²SCAN+rVV10": -0.03}}], "notes": ["A separate search over sites and conformers found no product of this equation alone that lies more than 0.05 eV below this path's.", "HSE06-D3(BJ)'s exact exchange is on VASP's coarser grid (PRECFOCK = Fast). "], "states": {"about": "All of these are r²SCAN+rVV10's, unless a key names another method. An atom's number is its place in the cell, and a bonded neighbour is any atom within about 1.3 times the sum of the covalent radii, which at a saddle can be a mere contact. Energies count from the surface before the step, with any arriving gas far away. Stiff vibrations are the harmonic ones above 1300 cm⁻¹, of the atoms around the reacting bonds alone. An atom's moment is that within its Voronoi cell. A slab's gap and edges are those of the whole thin slab at its k-points, surface states and underside included, so they aren't the material's own. Where a molecule has no bound empty level, its LUMO is a state of its box. The dipole is the whole cell's, and is positive where its positive end is on top. Bader's charges are from VASP's smooth valence density, in basins that critic2 found, and in tests lay up to 0.23 e from those of our DFT code (about 6% of Si's, and 10% of H's). ", "in_order": [{"state": "the surface before the step", "is": "a minimum", "lengths_Å": {"Si112–H113": 1.48}, "stiff_vibrations_per_cm": [2229], "bonded_neighbours_Å": {"Si112": "H113 1.48, O104 1.63, N124 1.69, N115 1.76", "H113": "Si112 1.48"}, "bader_charges_e": {"Si112": 3.01, "H113": -0.66}, "gap_eV": {"r²SCAN+rVV10": 4.43, "HSE06-D3(BJ)": 5.27}, "band_edges_from_the_vacuum_eV": {"r²SCAN+rVV10": {"highest_filled": -5.45, "lowest_empty": -1.02}, "HSE06-D3(BJ)": {"highest_filled": -6.13, "lowest_empty": -0.86}}, "dipole_e_Å": 0.43}, {"state": "the arriving gas", "is": "a molecule of HO", "stiff_vibrations_per_cm": [3693], "bonded_neighbours_Å": {"O132": "H133 0.97"}, "bader_charges_e": {"O132": -0.61}, "moments_muB": {"molecule": 1.0, "O132": 0.95}, "homo_lumo_gap_eV": {"r²SCAN+rVV10": 2.33, "HSE06-D3(BJ)": 4.09}}, {"state": "the path's start", "is": "no minimum, but the point from which DFT's free relaxation began, as a rule placed it", "energy_eV": -0.1, "lengths_Å": {"O132–H113": 2.22, "Si112–H113": 1.5}}, {"state": "the path's end", "is": "a minimum", "energy_eV": -1.39, "lengths_Å": {"O132–H113": 0.97, "Si112–H113": 2.55}, "stiff_vibrations_per_cm": [1618, 3533, 3820], "bonded_neighbours_Å": {"Si112": "O104 1.63, N124 1.71, N115 1.77", "H113": "O132 0.97", "O132": "H133 0.96, H113 0.97"}, "bader_charges_e": {"Si112": 2.31, "H113": 0.61, "O132": -1.26}, "moments_muB": {"cell": 1.0, "Si112": 0.47, "H113": 0.16, "N115": 0.11, "N124": 0.11}, "gap_eV": {"r²SCAN+rVV10": 2.05, "HSE06-D3(BJ)": 2.65}, "dipole_e_Å": 0.29}, {"state": "the surface after the step", "is": "a minimum", "bonded_neighbours_Å": {"Si112": "O104 1.64, N124 1.71, N115 1.77"}, "bader_charges_e": {"Si112": 2.3}, "moments_muB": {"cell": 1.0, "Si112": 0.63}, "gap_eV": {"r²SCAN+rVV10": 2.17, "HSE06-D3(BJ)": 2.8}, "band_edges_from_the_vacuum_eV": {"r²SCAN+rVV10": {"highest_filled": -4.43, "lowest_empty": -2.25}, "HSE06-D3(BJ)": {"highest_filled": -4.89, "lowest_empty": -2.09}}, "dipole_e_Å": 0.39}, {"state": "the leaving gas", "is": "a molecule of H₂O", "lengths_Å": {"O132–H113": 0.96}, "stiff_vibrations_per_cm": [1636, 3783, 3887], "bonded_neighbours_Å": {"H113": "O132 0.96", "O132": "H113 0.96, H133 0.96"}, "bader_charges_e": {"H113": 0.63, "O132": -1.25}, "homo_lumo_gap_eV": {"r²SCAN+rVV10": 7.2, "HSE06-D3(BJ)": 7.96}}]}, "structures": {"about": "Positions in Å of the reacting groups and the atoms that hold them, with the vacuum along +z. The slab is periodic in its plane, so two bonded atoms may be printed a cell apart. The minima and saddles are r²SCAN+rVV10's.", "the path's start": "O104 4.89 11.59 14.22; Si112 4.49 11.61 15.80; H113 5.44 10.76 16.58; N115 2.89 10.90 15.91; N124 4.54 13.19 16.43; O132 6.51 9.56 18.11; H133 6.95 10.19 18.70", "the path's end": "O104 4.80 11.68 14.25; Si112 4.26 11.80 15.78; H113 4.90 10.56 17.92; N115 2.73 10.92 15.87; N124 4.03 13.43 16.25; O132 4.48 10.31 18.77; H133 5.17 9.83 19.24"}, "run_times": ["search for the lowest product with the learned potential PET-MAD and D3(BJ), 2 runs (133 to 141 atoms): 742 to 885 s each on 16 vCPUs (AMD EPYC).", "first guesses at the step's saddles with the learned potential PET-MAD and D3(BJ) (141 atoms): 659 s on 16 vCPUs (AMD EPYC).", "relaxations with a learned potential, and not DFT (131 atoms): 60 s on one shared H100.", "checks of the proposed structures with the learned potential PET-MAD and D3(BJ) (141 atoms): 99 s on 8 vCPUs (AMD EPYC).", "single points of a molecule or a capped cluster in HSE06-D3(BJ), ωB97M-V, r²SCAN+rVV10, in a triple-zeta basis, in PySCF, 5 runs (2 to 12 atoms): 9 to 130 s each on 8 vCPUs (AMD EPYC, Intel Xeon).", "CCSD(T) of a molecule or a capped cluster in a triple-zeta basis, with MP2 in a quadruple-zeta one, in PySCF, 3 runs (2 to 10 atoms): 6 to 38 s each on 8 vCPUs (AMD EPYC, Intel Xeon).", "CCSD(T) of a molecule or a capped cluster in a triple-zeta basis, with MP2 in a quadruple-zeta one, in PySCF, 2 runs (9 to 12 atoms): 128 to 204 s each on 16 vCPUs (AMD EPYC)."]}